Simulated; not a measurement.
{"step": "CH3C* → CH3* + C*", "face": "δ-Ni₂Si(100)", "about": "Part of a network of reactions for the thermal atomic layer deposition of Ni2Si on itself. The slab was cut from the crystal at rev-vdW-DF2's lattice (a = 5.016, b = 3.715, c = 7.040 Å), and is 6.9 Å thick, with its lowest 44% of atoms held and Ni outermost. In rev-vdW-DF2 it had the lowest surface energy, by only 1 to 3%, of 57 endings of 9 low-index faces that aren't polar, each in its smallest cell, at chemical potentials midway between those of the film's equilibria with its two neighbouring solids. In rev-vdW-DF2's tests of this slab with Cl, CO and an adatom, a finer k-mesh than the energies' moved an energy of adsorption by up to 0.007 eV (0.5%), a wider cell (where the site was the same) by 0.009 eV (0.7%), and more held layers by 0.07 eV (5.0%), where the percentages are of those energies' mean size. The film is taken to be this form of the crystal, though it may grow in another, or be amorphous.", "method": "Plane-wave PAW DFT in our DFT code. rev-vdW-DF2 made the structures and vibrations, from starts that learned potentials proposed, and r²SCAN+rVV10, optB88-vdW and RPBE are single points on those structures. optB88-vdW is close kin to rev-vdW-DF2, so their agreement shows little, and RPBE has no dispersion, so it binds large fragments too weakly. A star marks what is adsorbed. Each fragment is alone in its cell on a clean face, where a film that grows is crowded and rough. Energies are electronic, with no zero-point energy unless they say so. The slab is Ni48Si24, with its lowest 32 atoms held, in a cell of 1.05 nm² by 22.5 Å, with a dipole correction. Its k-mesh is 2×2 shifted for structures and 3×3 for energies, which are extrapolated from a Gaussian smearing of 0.2 eV. Each energy had a search for lower electronic states. rev-vdW-DF2's also tested for a magnet, and the other methods have spin only where it found one. Wavenumbers are with the slab held still, so by the reduced mass the stretch of a bond to one of its atoms is too low, by up to about half where that atom is much the lighter. Reactants and products are each at their lowest found, and apart, from runs that aren't among those timed here. Atoms count as bonded within 1.22 times the sum of their covalent radii plus 0.1 Å, and hollows of different stacking aren't told apart.", "search": "The learned potential PET-MAD began 18 scans and 40 guesses with the bonds half made, and refined the lowest, which it also tried at 24 other places. Another learned potential climbed from 32 copies of the lowest tops. DFT tried 1 of the lowest paths, and a lower one may exist. Moves between sites and conformers are taken to be faster than the step. One calculator jumped between all these structures, which is the likely cause of any warning on its trajectory's energy.", "known_errors": ["Against 15 barriers of small molecules on Ru, Rh, Ir and NiAl, derived from measurements (three are those of functionals that match molecular beams, one of them RPBE), the mean absolute error was 0.41 eV (46% of the mean size) in rev-vdW-DF2, 0.50 (55%) in r²SCAN+rVV10, 0.35 (39%) in optB88-vdW and 0.16 (18%) in RPBE. On average rev-vdW-DF2 put the 7 from the gas 0.56 eV (77%) too low, the 5 splittings on the surface 0.29 eV (31%) too low and the 3 recombinations 0.28 eV (22%) too high. In rev-vdW-DF2, 29 differences between them of over 0.2 eV (0.87 on average) were 58% off, and 86% had the right sign. So rev-vdW-DF2 missed our pass mark (0.2 eV and 25%, with differences under 50% off and 85% right in sign). RPBE met it. Trends between faces are barely tested. No measured case had a halogen, a precursor or a large ligand, or was on Mo or a silicide.", "A random 162 steps were searched again on PET-MAD alone, about three times as hard and from another seed. In rev-vdW-DF2 its top was over 0.1 eV lower (about 14% of a typical barrier) in 24, and that much higher in 11. Only 10 of the lower ones were converged saddles that lead to the products, and those were at most 0.5 eV lower.", "As a test of the program alone, VASP made r²SCAN+rVV10 single points on the same structures for 1099 steps of smaller fragments without spin. Its barriers differed from our DFT code's by a mean 0.004 eV (0.6% of their mean size), and by at most 0.03."], "outcome": "The top is a saddle that was converged on DFT's forces, with a negative curvature along its mode. DFT relaxations from its two sides gave the structures before and after it. Those could stop at 0.05 eV/Å, so either may be a shelf and no true minimum.", "top_above_the_reactants_eV": {"rev-vdW-DF2": 1.29, "r²SCAN+rVV10": 1.37, "optB88-vdW": 1.27, "RPBE": 1.21, "range": "0.16 eV, 12% of their mean size (0.10 eV without RPBE)"}, "reaction_energy_eV": {"rev-vdW-DF2": 0.74, "r²SCAN+rVV10": 0.7, "optB88-vdW": 0.75, "RPBE": 0.73, "range": "0.05 eV, 7% of their mean size (0.05 eV without RPBE)", "signs": "agree"}, "rates": {"about": "By transition-state theory, at kT/h over the highest in free energy of the top and the two sides, with no tunnelling, diffusion or count of equivalent paths. Where two fragments meet, a constant is per site, and is to be multiplied by both coverages. The adsorbate's atoms vibrate harmonically on a rigid slab, with imaginary modes and those under 50 cm⁻¹ raised to that, which understates the entropy of what is loosely bound.", "°C": [200, 300, 400], "forward": {"rev-vdW-DF2_zero_point_change_to_the_top_eV": -0.06, "rev-vdW-DF2_prefactor_over_the_top_at_300_°C_per_s": "2.9e+13", "log10_rate_constant_per_s": {"rev-vdW-DF2": [0.3, 2.7, 4.3], "r²SCAN+rVV10": [-0.6, 2.0, 3.7], "optB88-vdW": [0.4, 2.8, 4.4], "RPBE": [1.2, 3.4, 5.0], "range": [1.8, 1.4, 1.3], "range_without_RPBE": [1.0, 0.8, 0.7]}}, "backward": {"rev-vdW-DF2_zero_point_change_to_the_top_eV": -0.01, "rev-vdW-DF2_prefactor_over_the_top_at_300_°C_per_s": "2.1e+13", "log10_rate_constant_per_s": {"rev-vdW-DF2": [7.5, 8.6, 9.3], "r²SCAN+rVV10": [6.2, 7.5, 8.4], "optB88-vdW": [7.8, 8.8, 9.5], "RPBE": [8.3, 9.2, 9.9], "range": [2.1, 1.7, 1.5], "range_without_RPBE": [1.6, 1.3, 1.1]}}}, "in_rev-vdW-DF2": {"apart": {"CH3C*": "C to 3 Ni and 1 Si; C to 1 Ni", "CH3*": "C to 1 Ni and 1 Si; H to 1 Ni", "C*": "C to 3 Ni and 1 Si"}, "along_the_path": {"before": {"eV_against_the_top_on_the_structures_mesh": -1.27, "parting_C1–C2_Å": 1.5, "bonded": "C to 3 Ni and 1 Si; C to 1 Ni"}, "top": {"eV_against_the_top_on_the_structures_mesh": 0.0, "parting_C1–C2_Å": 2.21, "bonded": "C to 3 Ni and 1 Si; C to 1 Ni"}, "after": {"eV_against_the_top_on_the_structures_mesh": -0.17, "parting_C1–C2_Å": 2.82, "bonded": "C to 3 Ni and 1 Si; C to 1 Ni"}}, "at_the_top": {"bonds_to_the_slab_Å": {"C1–Ni(s)": [1.8, 1.82, 2.02], "C1–Si(s)": [1.97], "C2–Ni(s)": [2.03]}, "own_bonds_Å": {"C2–H3": 1.09, "C2–H4": 1.1, "C2–H5": 1.09}, "bader_charge_e": -1.01, "bader_charges_e": {"C1": -0.95, "C2": -0.15, "H3": 0.03, "H4": 0.04, "H5": 0.03}, "work_function_eV": {"clean": 4.95, "with_it": 4.84}, "d_band_centre_of_the_bonded_atoms_when_clean_eV": -1.52, "largest_move_of_a_slab_atom_Å": 0.43, "wavenumbers_cm-1": "230i 77 116 302 378 391 645 732 780 1116 1368 1400 2928 3052 3101", "structure_Å": "C1 0.00 0.00 0.38; C2 -1.08 0.83 2.12; H3 -0.15 1.22 2.54; H4 -1.93 1.51 2.32; H5 -1.30 -0.18 2.48; Ni(s) -0.73 -0.78 -1.34; Si(s) 0.97 0.99 -1.01; Ni(s) -1.36 1.15 0.13; Ni(s) 1.23 -1.29 0.05"}}, "run_times": ["a search for a fragment's poses with the learned potential PET-MAD (77 atoms): 143 s on 16 vCPUs (AMD EPYC).", "a search for a step's saddles with the learned potential PET-MAD (77 atoms): 500 s on 16 vCPUs (AMD EPYC).", "rev-vdW-DF2 search for a saddle and its ends in our DFT code, with the learned potential PET-MAD choosing the steps (77 atoms): 270 s on 16 vCPUs (AMD EPYC).", "rev-vdW-DF2 relaxation of a slab in our DFT code (72 atoms): 23 s on 16 vCPUs (AMD EPYC).", "rev-vdW-DF2 single point on a slab in our DFT code, with a search for lower electronic states, 3 runs (72 to 77 atoms): 21 to 261 s each on 16 vCPUs (AMD EPYC).", "r²SCAN+rVV10 single point on a slab in our DFT code, with a search for lower electronic states, 2 runs (72 to 77 atoms): 89 to 121 s each on 16 vCPUs (AMD EPYC).", "optB88-vdW single point on a slab in our DFT code, with a search for lower electronic states, 2 runs (72 to 77 atoms): 32 to 48 s each on 16 vCPUs (AMD EPYC).", "RPBE single point on a slab in our DFT code, with a search for lower electronic states, 2 runs (72 to 77 atoms): 26 to 44 s each on 16 vCPUs (AMD EPYC).", "searches for saddles and their ends with a learned potential, and not DFT (77 atoms): 22 s on one shared H100.", "rev-vdW-DF2 force constants of an adsorbate by finite differences in our DFT code (77 atoms): 390 s on 16 vCPUs (AMD EPYC)."]}